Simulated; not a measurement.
{"formula": "RbTlPaBr6", "space_group": "P-31c", "property": "orbital make-up of the electronic states", "method": {"name": "r²SCAN+rVV10, with Löwdin's projections of the states", "program": "our DFT code", "known_error": "In our tests on 61 crystals, our DFT code and VASP agreed within 0.05 eV on a centre and 1 point on a share nine times in ten, but another choice of orbitals often changes a share by 10 to 60% of itself, and typically moves a centre by 0.1 eV, or by 0.3 for an early metal's d and 0.7 for a metal's p."}, "notes": ["Our DFT code projects the states on free atoms' orbitals, made orthogonal by Löwdin's method, and our own script averages over energy, so counts and shares are approximate.", "A shell's centre is the mean energy of the middle 80% of its filled states, over all its element's atoms, and its marks are the means around their 10% and 90% points. Its count includes its share of the bonds, so a formally empty shell has one too.", "Energies are from the valence-band top, and states are counted down to −12 eV, or −17 for Rb 4p, Tl 6s, Tl 6p, Pa 6d and Br 4p. A shell may have gaps between its marks, so its centre is a mean and needn't be a level. Weight in a distant band can pull a mark far out, and the centre too.", "In reality the 5f states of Pa are much changed by spin–orbit coupling and by correlation, which are left out, so their figures are only a rough guide.", "The shares of the highest filled and the lowest empty state are means over any states that are degenerate with them. Those within 0.3 eV can differ, since a flatter band nearby can outweigh that state.", "The rest of the states lies in shells that aren't named, such as most elements' outer s, or in no orbital, as between the atoms. Most metals' empty p shells aren't projected on, so their neighbours' counts and shares take in part of that weight.", "The d shell of Pa is wide enough to take in part of the neighbours' states, so its weight in the filled states can be too high.", "These states are calculated without spin–orbit coupling, which would split Br 4p, Rb 4p and Tl 6p.", "The remaining notes are on the crystal's structure and ground state.", "Few compounds of Pa have been made, so a missing competing phase is likelier than usual.", "A partly filled 5f shell has several states in r²SCAN, and a calculation can end in one that is up to 0.1 eV per atom above the lowest, with another gap and another ranking of the magnetic orders.", "r²SCAN puts the filled 5f levels of protactinium too high and the empty ones too low, so the real gap may be much wider than r²SCAN's, as it was by 1.5 to 2 eV in our tests of three dioxides.", "With spin–orbit coupling a gap in r²SCAN+rVV10 is usually too narrow, so it needn't be nearer the real one than the gap without.", "r²SCAN+rVV10 can choose the wrong magnetic order, or give one to a crystal that really has none."], "caution": "The crystal's structure or ground state is in some doubt; see the notes after the results.", "structure": {"cell": {"a": 8.222, "c": 12.257}, "sites": [["Rb", "2c", "1/3", "2/3", 0.25], ["Tl", "2b", 0, 0, 0], ["Pa", "2d", "2/3", "1/3", 0.25], ["Br", "12i", 0.0557, 0.3837, 0.6195]], "relaxed_in": "r²SCAN+rVV10", "starting_structure": "a calculated one from the Alexandria database"}, "values": {"filled_shells": {"Rb 4p": {"electrons_per_atom": 6.0, "centre_eV": -11.24, "lower_mark_eV": -11.3, "upper_mark_eV": -11.2}, "Tl 6s": {"electrons_per_atom": 2.0, "centre_eV": -5.19, "lower_mark_eV": -6.2, "upper_mark_eV": -2.2}, "Tl 6p": {"electrons_per_atom": 0.7, "centre_eV": null, "lower_mark_eV": null, "upper_mark_eV": -3.1}, "Pa 6d": {"electrons_per_atom": 2.2, "centre_eV": null, "lower_mark_eV": null, "upper_mark_eV": -3.4}, "Pa 5f": {"electrons_per_atom": 1.8, "centre_eV": -1.27, "lower_mark_eV": -3.3, "upper_mark_eV": 0.0}, "Br 4p": {"electrons_per_atom": 5.3, "centre_eV": -3.34, "lower_mark_eV": -4.4, "upper_mark_eV": -2.5}}, "shares_within_0.3_eV_of_the_valence_band_top_percent": {"Pa 5f": 100}, "shares_within_0.3_eV_of_the_conduction_band_bottom_percent": {"Pa 5f": 85, "Br 4p": 10, "Tl 6p": 2, "the rest": 3}, "shares_of_the_highest_filled_state_percent": {"Pa 5f": 100}, "shares_of_the_lowest_empty_state_percent": {"Pa 5f": 86, "Br 4p": 7, "Tl 6p": 4, "the rest": 3}, "other_spins_edge_below_the_valence_band_top_eV": 1.86, "other_spins_edge_above_the_conduction_band_bottom_eV": 0.41, "top_and_bottom_have_opposite_spins": false}, "ground_state": {"method": "r²SCAN+rVV10", "program": "our DFT code", "energy_above_hull_meV_per_atom": 53, "magnetic_order": "ferromagnetic", "kind_of_order_is_decided_in_this_method": false}, "notes_on_the_results": {"notes": ["Part of Tl 6p lies far down, among the s bands, which pull its lower mark down to −15.4 eV, and can pull its centre too, which comes out at −5.75 eV, so neither is given as a value.", "Part of Pa 6d lies far down, among the s bands, which pull its lower mark down to −15.6 eV, and can pull its centre too, which comes out at −5.63 eV, so neither is given as a value.", "The highest energy at which Rb 4p holds most of the states is −11.21 eV, and the next band begins 4.95 eV above that.", "The remaining notes are on the crystal's structure and ground state.", "The ground state's moments on protactinium are the spins alone, without the orbital moments that spin–orbit coupling brings. The real moments on protactinium, and their order, may be quite different, or they may vanish.", "The magnetic order is undecided, since the lowest states are too close to rank with confidence. The spins lie 7.8 Å or more apart and hardly couple, so they would be paramagnetic at all but the lowest temperatures."]}, "run_times": {"this_property": ["Our DFT code, r²SCAN+rVV10 single point with density of states (18 atoms, 48 k-points, 320-point k-mesh for the density of states, spin-polarised): 83 s on 16 vCPUs (Intel Xeon)."]}}